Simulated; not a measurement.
{"formula": "Ca2ZnBiAs", "space_group": "P2_1/m", "property": "orbital make-up of the electronic states", "method": {"name": "r²SCAN+rVV10, with Löwdin's projections of the states", "program": "our DFT code", "known_error": "In our tests on 61 crystals, our DFT code and VASP agreed within 0.05 eV on a centre and 1 point on a share nine times in ten, but another choice of orbitals often changes a share by 10 to 60% of itself, and typically moves a centre by 0.1 eV, or by 0.3 for an early metal's d and 0.7 for a metal's p."}, "notes": ["Our DFT code projects the states on free atoms' orbitals, made orthogonal by Löwdin's method, and our own script averages over energy, so counts and shares are approximate.", "A shell's centre is the mean energy of the middle 80% of its filled states, over all its element's atoms, and its marks are the means around their 10% and 90% points. Its count includes its share of the bonds, so a formally empty shell has one too.", "In our tests against measurement (in arXiv:1505.05245 and arXiv:2007.11150), r²SCAN put the d states of Zn and Cd 1.6 to 3.2 eV too high.", "Energies are from the valence-band top, and states are counted down to −17 eV. A shell may have gaps between its marks, so its centre is a mean and needn't be a level. Weight in a distant band can pull a mark far out, and the centre too.", "The shares of the highest filled and the lowest empty state are means over any states that are degenerate with them. Those within 0.3 eV can differ, since a flatter band nearby can outweigh that state.", "The rest of the states lies in shells that aren't named, such as most elements' outer s, or in no orbital, as between the atoms. Most metals' empty p shells aren't projected on, so their neighbours' counts and shares take in part of that weight.", "The empty d shell of Ca is projected on for the shares, and not for the counts.", "The d shell of Ca is wide enough to take in part of the neighbours' states, so its weight in the filled states can be too high.", "These states are calculated without spin–orbit coupling, which would split Bi 6p.", "The remaining notes are on the crystal's structure and ground state.", "Without spin–orbit coupling, the gap in r²SCAN+rVV10 of a compound of Pb, Bi or Po can be far wider than the real one, as it is in PbTe and Bi₂Te₃.", "With spin–orbit coupling a gap in r²SCAN+rVV10 is usually too narrow, so it needn't be nearer the real one than the gap without."], "structure": {"cell": {"a": 7.471, "b": 4.366, "c": 8.913, "beta": 105.8}, "sites": [["Ca", "2e", 0.1857, 0.25, 0.3964], ["Ca", "2e", 0.2244, 0.25, 0.9764], ["Zn", "2e", 0.511, 0.25, 0.7321], ["Bi", "2e", 0.7073, 0.25, 0.302], ["As", "2e", 0.8354, 0.25, 0.8213]], "relaxed_in": "r²SCAN+rVV10", "starting_structure": "a calculated one from the Alexandria database"}, "values": {"filled_shells": {"Zn 3d": {"electrons_per_atom": 10.0, "centre_eV": -7.73, "lower_mark_eV": -7.8, "upper_mark_eV": -7.6}, "Bi 6s": {"electrons_per_atom": 1.9, "centre_eV": -11.11, "lower_mark_eV": -11.5, "upper_mark_eV": -8.4}, "Bi 6p": {"electrons_per_atom": 4.7, "centre_eV": -2.32, "lower_mark_eV": -4.6, "upper_mark_eV": -1.1}, "As 4s": {"electrons_per_atom": 1.8, "centre_eV": -10.67, "lower_mark_eV": -11.1, "upper_mark_eV": -7.7}, "As 4p": {"electrons_per_atom": 4.9, "centre_eV": -2.25, "lower_mark_eV": -4.1, "upper_mark_eV": -1.1}}, "shares_within_0.3_eV_of_the_valence_band_top_percent": {"Bi 6p": 57, "As 4p": 31, "Ca 3d": 6, "Zn 3d": 2, "the rest": 4}, "shares_within_0.3_eV_of_the_conduction_band_bottom_percent": {"Ca 3d": 56, "Bi 6p": 4, "As 4p": 3, "the rest": 36}, "shares_of_the_highest_filled_state_percent": {"Bi 6p": 61, "As 4p": 32, "Zn 3d": 2, "Ca 3d": 2, "the rest": 3}, "shares_of_the_lowest_empty_state_percent": {"Ca 3d": 57, "Bi 6p": 2, "As 4p": 2, "As 4s": 1, "the rest": 39}}, "ground_state": {"method": "r²SCAN+rVV10", "program": "our DFT code", "energy_above_hull_meV_per_atom": 63, "magnetic_order": "none"}, "run_times": {"this_property": ["Our DFT code, r²SCAN+rVV10 single point with density of states, 2 runs (10 atoms, 112 k-points, 728-point k-mesh for the density of states): 28 to 37 s each on 16 vCPUs (AMD EPYC).", "Of these, the runs added for the analysis of the shells (methods run: r²SCAN+rVV10) used 7.5 vCPU-minutes.", "Of these, the runs added for the analysis of the band edges (methods run: r²SCAN+rVV10) used 9.9 vCPU-minutes.", "A calculation may also rest on runs that weren't added for it."]}}